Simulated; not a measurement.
{"formula": "K7SrLu2B15O30", "space_group": "R32", "property": "spin–orbit splittings at the band edges", "method": {"name": "r²SCAN with spin–orbit coupling", "program": "dft", "known_error": "In our tests on 11 semiconductors with no atom heavier than tellurium, r²SCAN's split-off energies were typically 5% under the measured ones (in Carrier and Wei, arXiv:cond-mat/0403409), while its gaps are usually too narrow, and its spin splittings have had only one test against measurement (Sakano et al., arXiv:1205.3005)."}, "notes": ["The bands, and so the gap, were made self-consistent with spin–orbit coupling, with no atom moved.", "r²SCAN puts lutetium's filled 4f level too high, so it may form the valence top here or mix into it, where a real crystal's doesn't.", "Coordinates of k are in the reciprocal axes of the conventional cell.", "The remaining notes are on the crystal's structure and ground state.", "The gap in r²SCAN is typically 20 to 30% too narrow, by our tests."], "values": {"r²SCAN_gap_without_the_coupling_eV": 4.93, "r²SCAN_gap_with_the_coupling_eV": 4.76, "valence_top_at": "near k = (0, 0, 0.13)", "conduction_bottom_at": "Γ", "valence_spin_splitting_meV": 11, "valence_spin_splitting_coefficient_α_eV_Å": 0.11, "conduction_spin_splitting_meV": 0, "conduction_spin_splitting_coefficient_α_eV_Å": "under 0.05"}, "structure": {"cell": {"a": 13.036, "c": 15.299}, "sites": [["K", "3a", 0, 0, 0], ["K", "9d", 0.5119, 0, 0], ["K", "9e", 0.537, 0, 0.5], ["Sr", "3b", 0, 0, 0.5], ["Lu", "6c", 0, 0, 0.2747], ["B", "9d", 0.2516, 0, 0], ["B", "18f", 0.0799, 0.5324, 0.2816], ["B", "18f", 0.0978, 0.2266, 0.1343], ["O", "18f", 0.0031, 0.1871, 0.0781], ["O", "18f", 0.0064, 0.5298, 0.2134], ["O", "18f", 0.0361, 0.4388, 0.3392], ["O", "18f", 0.042, 0.8983, 0.6229], ["O", "18f", 0.0608, 0.8987, 0.2007]], "relaxed_in": "r²SCAN", "starting_structure": "a measured one from the Crystallography Open Database"}, "ground_state": {"method": "r²SCAN", "program": "dft", "energy_above_hull_meV_per_atom": 0, "magnetic_order": "none"}, "notes_on_the_results": {"notes": ["Without the coupling, neither edge is a threefold level that lies clear of the other bands, so no split-off energy is given.", "Spins at the valence edge: the band's two branches lie 11 meV apart. The edge lies 0.051 Å⁻¹ from Γ, where time reversal makes them meet, and 2.4 meV higher than the band there. Near Γ they part by 2αk, with a linear coefficient α of 0.11 eV Å along [0 0 1] and next to nothing across it. The spins keep mostly to one axis, along [0 0 1]. Their component along it makes up 100% of their squared length, with each direction of k weighted by its splitting squared. But the spin–orbit field that splits the branches keeps less to one axis than the spins do, since they follow it more fully along some axes than along others. The field's share, which is the largest α² over the sum of α² along α's three principal axes, is 95%, and counts as the overall share. Rashba's pattern makes up 0% of the spins' squared length, with the same weights.", "Spins at the conduction edge: the band's two branches lie within 1 meV of each other. Near Γ they have no splitting that is linear in k, or one with a coefficient under 0.05 eV Å."]}, "run_times": {"this_property": ["r²SCAN+SOC single point with band energies (55 atoms, 3×3×3 k-mesh, with a search for the band edges over many further k-points): 3.7 min on 16 vCPUs (AMD EPYC)."]}}